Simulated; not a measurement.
{"material": "Na(110) on LaAlO₃(10−10) (rhombohedral perovskite structure)", "family": "metal films on oxides and halides", "design": {"metal": "Na(110)", "substrate": "LaAlO3(10-10)"}, "interface": "Na(110) on LaAlO₃(10−10) (rhombohedral perovskite structure)", "metal_structure": "bcc", "model": "A clean film on a clean face, at 0 K. It is strained to a common cell with at least six of its atoms to a layer, and never to a smaller one or a multiple of that, even where the two lattices match, so it usually meets the face at many different sites. The work of adhesion is the work to part them, or twice the metal's surface energy if that is less. The contact angle follows from it by the Young–Dupré equation.", "method": "r²SCAN+rVV10 with PAW at 450 eV, in the DFT code. The learned potential PET-MAD searched for the face's reconstruction and the film's placing, and DFT relaxed the lowest that it found, with the ceramic's lower half held and the film's outer layers rigid. There is no dipole correction. Each material's crystal and surface energy, and an insulator's band edges, were calculated once beforehand, and aren't among this design's timed runs.", "check_against_measurements": {"summary": "The work of adhesion was compared with published wetting, mostly read at second hand (Harding 1970, Ogino 1973, Li 1992, Gladkikh 2015, and others). Nearly all is of liquid drops, whose works were divided by 0.78, the median ratio of the liquids' measured tensions to the calculated surface energies. On 46 pairs, changes were 0.73 J/m² off, against 0.84 for predicting none, but changes of substrate alone were no better than predicting none, and Fe, Co and Ni on silica came out about 1 J/m² too low. So the least change is supported only for a change of metal. A single contact angle, fitted to all pairs, does better, at 0.60. Pairs that reacted in the laboratory were left out, though some are allowed here, such as Ti on MgO. The angle was not scored, and the height and the barrier are unchecked. Three pairs that were found later, on Y₂O₃ and BaTiO₃, were missed by 0.4 to 0.6 J/m², and leave those figures nearly as they are. Only 16 of the listed crystals were compared, so the rest are unchecked, as are films of Sb, Bi and compounds.", "properties": {"work of adhesion": {"bar": "missed, with an error in a change of 0.73 J/m² where at most 0.45 was allowed, and 73% of signs right where 80% were needed", "least_change_taken_as_resolved": "0.8 J/m²"}}, "failed": {"a work of adhesion's change between two substrates": "an error in a change of 0.68 J/m², against a bar of 0.45 and 0.60 for predicting no change"}}, "warnings": ["A barrier below about 1 eV may be no barrier at all, since r²SCAN's Fermi level stops near its own conduction edge, which lies up to 0.8 eV below HSE06's."], "caution": "Some of these results are doubtful; see the notes after them.", "work_of_adhesion_J_per_m2": 0.53, "work_to_part_J_per_m2": 0.58, "work_to_part_before_sides_relax_J_per_m2": 1.14, "work_to_part_by_PET_MAD_J_per_m2": 0.68, "contact_angle_degrees": 0, "metal_surface_energy_J_per_m2": 0.26, "ceramic_surface_energy_mean_of_both_faces_J_per_m2": 1.86, "first_layer_above_highest_ceramic_atom_angstrom": 1.28, "first_layer_to_nearest_ceramic_atom": {"Na–O": {"least_angstrom": 2.23, "mean_angstrom": 2.58}, "Na–La": {"least_angstrom": 3.43, "mean_angstrom": 3.63}, "Na–Al": {"least_angstrom": 2.96, "mean_angstrom": 3.39}}, "in_the_top_angstrom_of_a_cell_of_the_bare_face": "2 O and 2 La", "area_angstrom2": 140.0, "film_principal_strains": [0.0519, -0.0342], "angle_as_laid_between_film_shortest_in_plane_bond_and_face_shortest_repeat_degrees": 39.2, "k_mesh": [3, 2, 1], "electron_barrier_with_HSE06_edges_eV": 0.72, "ceramic_HSE06_gap_on_its_mesh_eV": 5.29, "barrier_range_over_the_middle_atoms_eV": 0.42, "barrier_definition": "The bulk's HSE06 conduction edge, lined up on the electrostatic potential at the slab's middle atoms, less the slab's r²SCAN+rVV10 Fermi level. The range is the span of those atoms' line-ups. That span is between single sites of a thin, relaxed slab, and isn't the mean's error. In 173 test designs the innermost atoms alone moved the mean by at most about 0.25 eV.", "bulk_HSE06_and_r2SCAN_edges_seconds_on_16_CPUs": 36, "crystals": ["LaAlO₃ is indexed in R-3c, with a = 5.353 Å, c = 13.077 Å, as DFT relaxed it. It started from the Crystallography Open Database's entry 1521190, which PET-MAD relaxed first."], "structure_relaxed_by_PET_MAD": {"cell_angstrom": [[-4.056, 9.908, 0.0], [-12.102, -4.954, 0.0], [0.0, 0.0, 31.325]], "elements": ["O", "O", "O", "O", "O", "O", "La", "La", "La", "La", "Al", "Al", "Al", "Al", "O", "O", "O", "O", "O", "O", "O", "O", "O", "O", "O", "O", "La", "La", "La", "La", "Al", "Al", "Al", "Al", "O", "O", "O", "O", "O", "O", "O", "O", "O", "O", "O", "O", "La", "La", "La", "La", "Al", "Al", "Al", "Al", "O", "O", "O", "O", "O", "O", "O", "O", "O", "O", "O", "O", "La", "La", "La", "La", "Al", "Al", "Al", "Al", "O", "O", "O", "O", "O", "O", "O", "O", "O", "O", "O", "O", "La", "La", "La", "La", "Al", "Al", "Al", "Al", "O", "O", "O", "O", "O", "O", "O", "O", "O", "O", "O", "O", "La", "La", "La", "La", "Al", "Al", "Al", "Al", "O", "O", "O", "O", "O", "O", "Na", "Na", "Na", "Na", "Na", "Na", "Na", "Na", "Na", "Na", "Na", "Na", "Na", "Na", "Na", "Na", "Na", "Na", "Na", "Na", "Na", "Na", "Na", "Na", "Na", "Na", "Na", "Na", "Na", "Na", "Na", "Na", "Na", "Na", "Na", "Na", "Na", "Na", "Na", "Na", "Na", "Na", "Na", "Na"], "positions_angstrom": [[-9.143, -3.412, 5.501], [-11.171, 1.542, 5.501], [-4.887, 3.45, 5.5], [-6.915, 8.405, 5.5], [-2.165, 1.704, 6.619], [-4.193, 6.659, 6.619], [-11.232, 6.929, 6.414], [-9.204, 1.975, 6.414], [-1.154, -0.43, 6.414], [-3.182, 4.524, 6.414], [-4.099, -1.662, 6.667], [-6.127, 3.293, 6.667], [-14.195, 5.744, 6.666], [-12.167, 0.79, 6.666], [-8.427, -0.256, 6.62], [-10.455, 4.698, 6.62], [-12.676, -0.862, 6.94], [-14.704, 4.093, 6.94], [-5.618, -0.837, 6.94], [-7.646, 4.117, 6.94], [-6.52, 1.701, 7.312], [-8.548, 6.655, 7.312], [-11.534, -3.302, 7.31], [-13.562, 1.652, 7.31], [-11.018, 1.032, 8.05], [-13.046, 5.987, 8.05], [-4.028, 1.285, 8.011], [-6.056, 6.24, 8.011], [-10.05, -1.262, 8.011], [-12.078, 3.692, 8.011], [-1.026, 2.49, 7.869], [-3.054, 7.444, 7.869], [-7.066, -0.016, 7.87], [-9.094, 4.938, 7.87], [-3.108, -1.03, 8.05], [-5.136, 3.924, 8.05], [-7.554, -1.738, 8.636], [-9.582, 3.216, 8.636], [-2.582, 3.373, 8.636], [-4.61, 8.328, 8.636], [-1.46, 0.888, 8.992], [-3.488, 5.842, 8.992], [-8.498, 0.82, 8.993], [-10.526, 5.774, 8.993], [-5.961, 0.223, 9.473], [-7.989, 5.178, 9.473], [-11.146, -4.558, 9.594], [-13.174, 0.396, 9.594], [-9.148, 7.82, 9.595], [-7.12, 2.866, 9.595], [-12.11, 6.608, 9.596], [-10.082, 1.654, 9.596], [-2.006, -0.817, 9.596], [-4.034, 4.137, 9.596], [-12.173, -1.861, 9.473], [-14.201, 3.093, 9.473], [-4.518, 2.408, 10.194], [-6.546, 7.362, 10.194], [-9.612, -2.408, 10.194], [-11.64, 2.546, 10.194], [-10.578, 0.066, 10.47], [-12.621, 5.023, 10.5], [-3.477, -0.044, 10.477], [-5.511, 4.906, 10.5], [-2.986, 4.37, 11.171], [-5.02, 9.33, 11.228], [-8.018, -0.394, 10.993], [-10.045, 4.577, 10.998], [-1.965, 2.097, 11.007], [-3.98, 7.033, 11.001], [-5.04, 0.807, 11.041], [-7.076, 5.774, 11.046], [-11.106, -1.638, 11.043], [-13.131, 3.306, 11.045], [-7.153, -2.733, 11.192], [-9.167, 2.206, 11.229], [-11.626, -3.325, 11.783], [-13.652, 1.63, 11.721], [-6.602, 1.642, 11.785], [-8.627, 6.606, 11.726], [-5.553, -0.768, 11.972], [-7.586, 4.19, 12.0], [-12.564, -0.867, 11.966], [-14.598, 4.082, 12.012], [-10.014, -1.351, 12.641], [-12.035, 3.543, 12.654], [-3.056, -1.235, 12.58], [-5.06, 3.72, 12.577], [-13.167, 6.168, 12.591], [-11.125, 1.206, 12.571], [-16.148, 4.938, 12.8], [-14.105, -0.006, 12.765], [-6.03, -2.46, 12.759], [-8.082, 2.501, 12.794], [-4.077, 1.352, 12.648], [-6.137, 6.361, 12.666], [-8.588, 0.794, 13.554], [-10.572, 5.759, 13.385], [-1.558, 0.811, 13.532], [-3.552, 5.802, 13.354], [-2.457, 3.353, 13.633], [-4.496, 8.279, 13.782], [-7.45, -1.664, 13.74], [-9.53, 3.315, 13.792], [-6.809, 2.844, 14.146], [-8.784, 7.77, 14.098], [-12.022, -2.046, 14.148], [-14.0, 2.885, 14.138], [-5.982, 0.514, 14.1], [-7.974, 5.423, 14.131], [-8.975, -0.868, 14.055], [-11.042, 4.202, 14.027], [-2.973, 1.744, 14.065], [-4.953, 6.593, 14.043], [-10.966, -4.309, 14.155], [-12.925, 0.691, 14.063], [-4.167, 1.453, 15.284], [-5.874, 5.693, 15.205], [-10.028, -1.47, 15.282], [-12.333, 4.241, 15.182], [-13.687, 6.068, 16.14], [-17.643, 7.369, 17.627], [-10.373, 7.373, 15.964], [-14.543, 9.449, 17.228], [-18.487, 10.605, 16.916], [-16.709, 4.612, 15.768], [-8.079, 10.08, 17.16], [-12.68, 12.151, 15.792], [-11.666, 3.443, 17.194], [-9.387, 13.404, 16.123], [-6.26, 6.703, 17.201], [-14.247, 3.438, 19.583], [-17.51, 4.825, 19.848], [-11.241, 5.729, 19.791], [-14.511, 7.282, 19.941], [-17.49, 9.466, 20.13], [-4.731, 5.856, 19.994], [-8.363, 7.777, 19.885], [-11.446, 9.741, 19.304], [-14.673, 11.578, 20.017], [-8.55, 12.073, 19.957], [-11.919, 13.812, 19.406], [-14.428, 5.369, 22.849], [-17.735, 7.171, 22.849], [-11.497, 7.621, 22.849], [-14.803, 9.423, 22.849], [-18.11, 11.224, 22.849], [-17.36, 3.118, 22.849], [-8.565, 9.873, 22.849], [-11.871, 11.675, 22.849], [-11.122, 3.568, 22.849], [-8.939, 13.927, 22.849], [-8.19, 5.82, 22.849], [-14.241, 3.343, 25.825], [-17.548, 5.144, 25.825], [-11.309, 5.595, 25.825], [-14.616, 7.396, 25.825], [-17.922, 9.198, 25.825], [-5.071, 6.045, 25.825], [-8.377, 7.846, 25.825], [-11.684, 9.648, 25.825], [-14.991, 11.45, 25.825], [-8.752, 11.9, 25.825], [-12.059, 13.701, 25.825]]}, "structure_relaxed_by_DFT": {"cell_angstrom": [[-4.056, 9.908, 0.0], [-12.102, -4.954, 0.0], [0.0, 0.0, 31.325]], "elements": ["O", "O", "O", "O", "O", "O", "La", "La", "La", "La", "Al", "Al", "Al", "Al", "O", "O", "O", "O", "O", "O", "O", "O", "O", "O", "O", "O", "La", "La", "La", "La", "Al", "Al", "Al", "Al", "O", "O", "O", "O", "O", "O", "O", "O", "O", "O", "O", "O", "La", "La", "La", "La", "Al", "Al", "Al", "Al", "O", "O", "O", "O", "O", "O", "O", "O", "O", "O", "O", "O", "La", "La", "La", "La", "Al", "Al", "Al", "Al", "O", "O", "O", "O", "O", "O", "O", "O", "O", "O", "O", "O", "La", "La", "La", "La", "Al", "Al", "Al", "Al", "O", "O", "O", "O", "O", "O", "O", "O", "O", "O", "O", "O", "La", "La", "La", "La", "Al", "Al", "Al", "Al", "O", "O", "O", "O", "O", "O", "Na", "Na", "Na", "Na", "Na", "Na", "Na", "Na", "Na", "Na", "Na", "Na", "Na", "Na", "Na", "Na", "Na", "Na", "Na", "Na", "Na", "Na", "Na", "Na", "Na", "Na", "Na", "Na", "Na", "Na", "Na", "Na", "Na", "Na", "Na", "Na", "Na", "Na", "Na", "Na", "Na", "Na", "Na", "Na"], "positions_angstrom": [[-9.143, -3.412, 5.501], [-11.171, 1.542, 5.501], [-4.887, 3.45, 5.5], [-6.915, 8.405, 5.5], [-2.165, 1.704, 6.619], [-4.193, 6.659, 6.619], [-11.232, 6.929, 6.414], [-9.204, 1.975, 6.414], [-1.154, -0.43, 6.414], [-3.182, 4.524, 6.414], [-4.099, -1.662, 6.667], [-6.127, 3.293, 6.667], [-14.195, 5.744, 6.666], [-12.167, 0.79, 6.666], [-8.427, -0.256, 6.62], [-10.455, 4.698, 6.62], [-12.676, -0.862, 6.94], [-14.704, 4.093, 6.94], [-5.618, -0.837, 6.94], [-7.646, 4.117, 6.94], [-6.52, 1.701, 7.312], [-8.548, 6.655, 7.312], [-11.534, -3.302, 7.31], [-13.562, 1.652, 7.31], [-11.018, 1.032, 8.05], [-13.046, 5.987, 8.05], [-4.028, 1.285, 8.011], [-6.056, 6.24, 8.011], [-10.05, -1.262, 8.011], [-12.078, 3.692, 8.011], [-1.026, 2.49, 7.869], [-3.054, 7.444, 7.869], [-7.066, -0.016, 7.87], [-9.094, 4.938, 7.87], [-3.108, -1.03, 8.05], [-5.136, 3.924, 8.05], [-7.554, -1.738, 8.636], [-9.582, 3.216, 8.636], [-2.582, 3.373, 8.636], [-4.61, 8.328, 8.636], [-1.46, 0.888, 8.992], [-3.488, 5.842, 8.992], [-8.498, 0.82, 8.993], [-10.526, 5.774, 8.993], [-5.961, 0.223, 9.473], [-7.989, 5.178, 9.473], [-11.146, -4.558, 9.594], [-13.174, 0.396, 9.594], [-9.148, 7.82, 9.595], [-7.12, 2.866, 9.595], [-12.11, 6.608, 9.596], [-10.082, 1.654, 9.596], [-2.006, -0.817, 9.596], [-4.034, 4.137, 9.596], [-12.173, -1.861, 9.473], [-14.201, 3.093, 9.473], [-4.518, 2.408, 10.194], [-6.546, 7.362, 10.194], [-9.612, -2.408, 10.194], [-11.64, 2.546, 10.194], [-10.583, 0.065, 10.48], [-12.588, 5.019, 10.5], [-3.483, -0.042, 10.487], [-5.49, 4.93, 10.507], [-2.956, 4.353, 11.144], [-5.001, 9.33, 11.149], [-8.053, -0.414, 11.028], [-10.064, 4.551, 11.091], [-2.009, 2.088, 11.046], [-4.017, 7.039, 11.086], [-5.057, 0.823, 11.065], [-7.068, 5.778, 11.06], [-11.106, -1.656, 11.064], [-13.124, 3.313, 11.052], [-7.15, -2.694, 11.166], [-9.156, 2.22, 11.152], [-11.698, -3.34, 11.7], [-13.664, 1.626, 11.673], [-6.663, 1.615, 11.704], [-8.642, 6.612, 11.671], [-5.571, -0.768, 11.976], [-7.527, 4.194, 11.988], [-12.57, -0.859, 11.968], [-14.56, 4.131, 11.984], [-10.024, -1.436, 12.631], [-12.011, 3.488, 12.662], [-3.035, -1.261, 12.635], [-5.081, 3.832, 12.744], [-13.098, 6.083, 12.746], [-11.128, 1.245, 12.628], [-16.161, 4.964, 12.72], [-14.116, 0.007, 12.732], [-6.03, -2.47, 12.721], [-8.076, 2.481, 12.716], [-4.156, 1.406, 12.646], [-6.16, 6.435, 12.669], [-8.674, 0.752, 13.448], [-10.576, 5.735, 13.284], [-1.647, 0.785, 13.413], [-3.566, 5.83, 13.26], [-2.508, 3.35, 13.612], [-4.444, 8.282, 13.529], [-7.491, -1.702, 13.741], [-9.501, 3.351, 13.524], [-6.864, 2.67, 14.124], [-8.819, 7.716, 14.075], [-12.073, -2.056, 14.151], [-14.038, 2.904, 14.129], [-6.034, 0.488, 14.123], [-7.998, 5.403, 14.16], [-9.022, -0.889, 14.026], [-11.012, 4.209, 14.161], [-3.019, 1.729, 14.036], [-4.927, 6.613, 14.165], [-11.116, -4.218, 14.123], [-12.995, 0.719, 14.057], [-4.16, 1.32, 15.268], [-5.728, 5.128, 14.836], [-10.112, -1.384, 15.265], [-12.62, 4.745, 14.829], [-13.908, 6.196, 16.18], [-17.695, 7.259, 17.711], [-10.539, 7.221, 15.792], [-14.675, 9.606, 17.144], [-18.346, 10.449, 16.677], [-16.786, 4.491, 15.64], [-7.922, 9.786, 16.99], [-12.874, 12.229, 15.659], [-11.65, 3.831, 17.029], [-9.417, 13.13, 16.2], [-5.808, 6.457, 17.029], [-13.992, 3.372, 19.563], [-17.245, 4.771, 19.75], [-11.07, 5.849, 19.745], [-14.385, 7.293, 19.816], [-17.367, 9.533, 20.013], [-4.567, 5.903, 19.989], [-8.107, 7.769, 19.777], [-11.341, 9.782, 18.929], [-14.568, 11.687, 19.889], [-8.484, 12.061, 19.854], [-11.801, 13.887, 19.326], [-14.499, 5.408, 22.73], [-17.806, 7.21, 22.73], [-11.568, 7.66, 22.73], [-14.874, 9.462, 22.73], [-18.181, 11.263, 22.73], [-17.431, 3.156, 22.73], [-8.636, 9.912, 22.73], [-11.942, 11.713, 22.73], [-11.193, 3.607, 22.73], [-9.01, 13.965, 22.73], [-8.261, 5.858, 22.73], [-14.312, 3.381, 25.706], [-17.619, 5.183, 25.706], [-11.38, 5.633, 25.706], [-14.687, 7.435, 25.706], [-17.993, 9.236, 25.706], [-5.142, 6.084, 25.706], [-8.448, 7.885, 25.706], [-11.755, 9.687, 25.706], [-15.062, 11.488, 25.706], [-8.823, 11.939, 25.706], [-12.13, 13.74, 25.706]]}, "work_of_adhesion_is_capped": "The calculated work to part is larger than the metal's own work of cohesion, so the work of adhesion is the latter. The work to part is the interface's, and a margin of under about 0.1 J/m² doesn't settle which would break first.", "notes_on_the_results": {"warnings": ["The first layer's atoms have moved sideways against one another by 1.1 Å in rms, so that layer has turned or rearranged under the rest of the film, and the results are for that structure. In PET-MAD this placing takes 0.68 J/m² to part, against a median of 0.65 for all 16."]}, "run_times": ["search of a film's placings with PET-MAD (164 atoms): 200 s on 16 vCPUs (AMD EPYC).", "r²SCAN+rVV10 relaxation of a slab, 5 runs (44 to 164 atoms): 26 to 1,083 s each on 16 vCPUs (AMD EPYC, Intel Xeon).", "r²SCAN+rVV10 levels of a slab (164 atoms): 125 s on 16 vCPUs (AMD EPYC)."]}